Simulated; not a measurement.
{"series": "A molecule parts over two of the surface's atoms (the proton's relay: none; the surface: hydroxylated monoclinic ZrO₂(-111), with 2.3 terminal OH, 2.3 bridging OH and 2.3 H₂O per nm²; the atoms to which its halves are drawn: Zr and OH)", "what_changes": "the etchant", "about": "These values are gathered from the members' own records, and the series may have further members that aren't given here. A pair of members is compared in the methods that have both. The methods disagree on it if two put it in opposite orders, each by more than any stated margin, and it's otherwise too close to tell if one is within that margin. Signs are counted likewise. A percentage is null where the mean size is within the margin. Agreement between methods doesn't show that they're right.", "quantities": [{"quantity": "the largest rise on the whole way from the reactants to the products, any desorption included, in eV", "methods_and_checks": ["Plane-wave PAW DFT on slabs in VASP 6.6.1, with no zero-point terms. A learned potential proposed the structures, r²SCAN+rVV10 converged them, and any other method is a single point on those. This sort of step hasn't been checked against measurements. Where 17 saddles from the same search were set against experiments, mostly for small molecules on silicon and metals, r²SCAN+rVV10's energy from the gas was off by 0.38 eV on average (70% of their mean size), and too low in 16. These checks, and any counts of repeated searches, are from calculations in our DFT code, another code. The quickest 26 of 28 steps that were searched afresh in both codes had the same sort of outcome, though in one a search found only a part of the path. Their r²SCAN+rVV10 barriers and other energies differed by a mean 0.018 eV (under 2%), and by at most 0.05 eV but for two reaction energies (0.13 and 0.28 eV), whose searches probably found different products. The other 2 weren't compared. RPBE has no dispersion term, so can put a state that dispersion binds, as it does a large adsorbed molecule, far too high. The methods' agreement is therefore also counted without it."], "members": [{"member": "HBr", "note": "No saddle was found.", "r²SCAN+rVV10": 1.19, "HSE06-D3(BJ)": 1.09, "rev-vdW-DF2": 1.05, "RPBE": 0.4}, {"member": "HCl", "note": "No saddle was found.", "r²SCAN+rVV10": 1.19, "HSE06-D3(BJ)": 1.09, "rev-vdW-DF2": 1.05, "RPBE": 0.4}, {"member": "HF", "note": "A path with no barrier was found. The rise from the adsorbed complex is unknown."}, {"member": "HI", "note": "No saddle was found.", "r²SCAN+rVV10": 1.19, "HSE06-D3(BJ)": 1.1, "rev-vdW-DF2": 1.05, "RPBE": 0.4}], "agreement": {"margin": 0.03, "all methods but RPBE": {"on_each_member's_sign": {"agree": 3, "disagree": 0}, "on_each_pair's_order": {"agree": 0, "disagree": 0, "too_close_to_tell": 3}}, "all methods": {"on_each_member's_sign": {"agree": 3, "disagree": 0}, "on_each_pair's_order": {"agree": 0, "disagree": 0, "too_close_to_tell": 3}}, "HSE06-D3(BJ) against r²SCAN+rVV10": {"on_each_member's_sign": {"agree": 3, "disagree": 0}, "on_each_pair's_order": {"agree": 0, "disagree": 0, "too_close_to_tell": 3}, "mean_difference": -0.0967, "mean_absolute_difference_as_percent_of_the_mean_size": 8.1, "mean_absolute_difference_in_changes_between_members_as_percent_of_their_mean_size": null}, "rev-vdW-DF2 against r²SCAN+rVV10": {"on_each_member's_sign": {"agree": 3, "disagree": 0}, "on_each_pair's_order": {"agree": 0, "disagree": 0, "too_close_to_tell": 3}, "mean_difference": -0.14, "mean_absolute_difference_as_percent_of_the_mean_size": 11.8, "mean_absolute_difference_in_changes_between_members_as_percent_of_their_mean_size": null}, "RPBE against r²SCAN+rVV10": {"on_each_member's_sign": {"agree": 3, "disagree": 0}, "on_each_pair's_order": {"agree": 0, "disagree": 0, "too_close_to_tell": 3}, "mean_difference": -0.79, "mean_absolute_difference_as_percent_of_the_mean_size": 66.4, "mean_absolute_difference_in_changes_between_members_as_percent_of_their_mean_size": null}}}, {"quantity": "the reaction energy, in eV", "methods_and_checks": ["Plane-wave PAW DFT on slabs in VASP 6.6.1, with no zero-point terms. A learned potential proposed the structures, r²SCAN+rVV10 converged them, and any other method is a single point on those. This sort of step hasn't been checked against measurements. Where 17 saddles from the same search were set against experiments, mostly for small molecules on silicon and metals, r²SCAN+rVV10's energy from the gas was off by 0.38 eV on average (70% of their mean size), and too low in 16. These checks, and any counts of repeated searches, are from calculations in our DFT code, another code. The quickest 26 of 28 steps that were searched afresh in both codes had the same sort of outcome, though in one a search found only a part of the path. Their r²SCAN+rVV10 barriers and other energies differed by a mean 0.018 eV (under 2%), and by at most 0.05 eV but for two reaction energies (0.13 and 0.28 eV), whose searches probably found different products. The other 2 weren't compared. RPBE has no dispersion term, so can put a state that dispersion binds, as it does a large adsorbed molecule, far too high. The methods' agreement is therefore also counted without it."], "members": [{"member": "HBr", "r²SCAN+rVV10": -0.53, "HSE06-D3(BJ)": -0.73, "rev-vdW-DF2": -0.48, "RPBE": -0.54}, {"member": "HCl", "note": "It's to the lowest product found, which is at another bond or site than the path. The path's own is -0.42 eV in r²SCAN+rVV10.", "r²SCAN+rVV10": -0.49, "HSE06-D3(BJ)": -0.61, "rev-vdW-DF2": -0.44, "RPBE": -0.41}, {"member": "HF", "note": "It's to the lowest product found, which is at another bond or site than the path. The path's own is -0.33 eV in r²SCAN+rVV10.", "r²SCAN+rVV10": -0.51, "HSE06-D3(BJ)": -0.47, "rev-vdW-DF2": -0.47, "RPBE": -0.58}, {"member": "HI", "r²SCAN+rVV10": -0.52, "HSE06-D3(BJ)": -0.81, "rev-vdW-DF2": -0.47, "RPBE": -0.49}], "agreement": {"margin": 0.03, "all methods but RPBE": {"on_each_member's_sign": {"agree": 4, "disagree": 0}, "on_each_pair's_order": {"agree": 1, "disagree": 0, "too_close_to_tell": 5}}, "all methods": {"on_each_member's_sign": {"agree": 4, "disagree": 0}, "on_each_pair's_order": {"agree": 1, "disagree": 4, "too_close_to_tell": 1}}, "HSE06-D3(BJ) against r²SCAN+rVV10": {"on_each_member's_sign": {"agree": 4, "disagree": 0}, "on_each_pair's_order": {"agree": 1, "disagree": 0, "too_close_to_tell": 5}, "mean_difference": -0.142, "mean_absolute_difference_as_percent_of_the_mean_size": 31.7, "mean_absolute_difference_in_changes_between_members_as_percent_of_their_mean_size": null}, "rev-vdW-DF2 against r²SCAN+rVV10": {"on_each_member's_sign": {"agree": 4, "disagree": 0}, "on_each_pair's_order": {"agree": 1, "disagree": 0, "too_close_to_tell": 5}, "mean_difference": 0.0475, "mean_absolute_difference_as_percent_of_the_mean_size": 9.3, "mean_absolute_difference_in_changes_between_members_as_percent_of_their_mean_size": null}, "RPBE against r²SCAN+rVV10": {"on_each_member's_sign": {"agree": 4, "disagree": 0}, "on_each_pair's_order": {"agree": 1, "disagree": 0, "too_close_to_tell": 5}, "mean_difference": 0.0075, "mean_absolute_difference_as_percent_of_the_mean_size": 9.3, "mean_absolute_difference_in_changes_between_members_as_percent_of_their_mean_size": null}}}]}